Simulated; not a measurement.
{"material": "amorphous SiO₂/largely crystalline HfO₂ with an oxide layer of 50% Dy and 50% Pa", "family": "dipole layers between amorphous silica and largely crystalline hafnia", "design": {"dopant": "Dy", "codopant": "Pa", "share": 50}, "added_cations_1e14_per_cm2": {"Dy": 3.63, "Pa": 3.63}, "method": "Learned potentials made this structure. NEP89 quenched the two films, and PET-MAD relaxed them, and then, with every mass set to 25 u, melted the middle of the stack at 5000 K, held it at 3200 K for 4.5 ps, cooled it to 1400 K in 9 ps and then to 100 K, and relaxed it. r²SCAN in our DFT code at 500 eV (PAW, Γ point, dipole correction) then relaxed it for up to 12 steps, towards 0.12 eV/Å. Atoms tagged 0 stayed where the potentials put them, and those tagged 2 moved as one body. The undoped stacks' and crystalline oxides' values were calculated beforehand in our DFT code, with the same PAW files. A threshold shift is the vacuum step of a blank, which is the same stack with a layer of HfO₂, less this stack's. The learned potential is poor for open 4f shells, so it melted Y in place of Dy, and only the DFT relaxation tells the two apart. There Dy is trivalent, with its 4f electrons held in the core, so their levels are left out of the gap.", "check_against_measurements": "This method missed its check: for six elements, differences between mean shifts were 0.32 V off, where 0.25 was allowed and predicting no change gives 0.44. That supports a large change's direction, and not its size. The other quantities are unchecked. Measured with Dy alone, in other stacks: about −0.25 V from a 1 nm cap, of which an unknown share reached the interface (Van Elshocht et al., Journal of Vacuum Science and Technology B 27, 209, 2009). No measured shift was compared for Pa.", "limits": "There is no silicon channel, gate metal or fixed charge, and the layer was put at the interface by hand. The potentials have no explicit long-range electrostatics. PET-MAD's energies favour large dipoles more than r²SCAN's do, so it probably exaggerates differences between layers. The slab's free faces can set its gap. The melt's height is fixed by an assumed volume for each oxide, which the added thickness mostly repeats.", "note": "This is one small glass. Its step scatters from glass to glass by 0.6 to 1.2 V, depending on the layer, so only the mean of many is a prediction. A state's shares are as our DFT code divides it among the atoms, and another division would give other shares.", "caution": "Some of these results are doubtful; see the notes after them.", "zero_of_the_shifts": "The blank only adds HfO₂ to HfO₂, which should shift nothing, yet its vacuum step lies 0.26 ± 0.05 V from that of the stack with no layer, for an unknown cause. So the zero of these shifts is unsure by about that much, and those from the blank were mostly more negative than the measured ones. This layer's mean shift is negative from the blank and positive from the stack with no layer, so the calculation doesn't show which way it moves a threshold.", "threshold_shift_of_all_cells_V": {"mean": -0.192, "standard_error": 0.068, "cells": 128, "mean_from_the_stack_with_no_layer": 0.073}, "r2SCAN": {"vacuum_step_hafnia_less_silica_eV": -2.001, "slab_gap_eV": 2.369, "highest_filled_state_shares": {"O": 0.96, "Si": 0.04, "Hf": 0.0, "Pa": 0.0, "Dy": 0.0}, "lowest_empty_state_shares": {"O": 0.11, "Si": 0.0, "Hf": 0.01, "Pa": 0.89, "Dy": 0.0}, "threshold_shift_V": 0.605, "largest_force_left_eV_per_angstrom": 0.089, "dopants": {"Dy": {"effective_coordination_number": 5.78, "oxygen_bond_angstrom": 2.307, "share_of_its_oxygens_on_Si": 0.45, "share_of_its_oxygens_on_Hf": 0.45}, "Pa": {"effective_coordination_number": 5.63, "oxygen_bond_angstrom": 2.203, "share_of_its_oxygens_on_Si": 0.3, "share_of_its_oxygens_on_Hf": 0.55}}, "Si_O_Si_bridges": 41, "oxygens_on_one_Si": 14, "O_O_bonds": 0}, "structure_from_the_learned_potentials": {"cell_angstrom": [10.5, 10.5, 29.0], "elements": "O O Si O Si O O O O O Si Si O O O O O O O Si O O Si O O O O O Si O O O O Si O Si O Si O O Si O O O Si O O O Si O Si Si Si Si Si O O O O O O O O O Si Si Si Si O Si O Si O O O Hf O O O O O O O Hf Hf O O O O O Hf Hf O O O O O O Hf Hf O O Hf O Hf O O Hf Hf O Hf Hf O O Hf O Hf O O Hf O O O O O O Hf O Hf O O Hf O O O Hf O Hf Hf O O Hf Hf O O Pa O Dy O O O Dy Dy O O Pa O O O O O O O O Pa Pa Dy O", "tags": "111011001000011111000100110010101011101010011011010000000011000001111111212212121112222111212211112111111221122112221222212122221122111211222112111111111111111111111111", "positions_angstrom": [[3.086, 3.162, 12.287], [10.206, 3.78, 8.9], [2.431, 0.4, 9.318], [2.556, 7.418, 8.561], [1.801, 2.304, 11.759], [9.36, 0.612, 14.799], [2.048, 0.667, 7.734], [3.734, 3.728, 5.8], [1.582, 9.58, 9.676], [0.396, 8.59, 7.516], [4.088, 7.032, 8.21], [5.14, 9.681, 6.681], [4.251, 5.845, 7.123], [1.284, 1.367, 12.972], [4.329, 7.582, 11.828], [6.226, 8.208, 13.559], [0.25, 7.384, 9.9], [9.595, 5.139, 10.98], [7.866, 5.01, 7.411], [4.957, 4.532, 6.484], [5.914, 10.472, 7.883], [8.214, 0.044, 9.195], [1.022, 4.642, 8.374], [4.654, 8.32, 7.42], [6.335, 1.306, 10.404], [6.154, 9.174, 10.035], [7.579, 8.41, 7.712], [7.849, 2.363, 8.15], [8.013, 1.58, 14.771], [9.134, 9.117, 5.639], [7.909, 5.972, 13.894], [1.551, 3.405, 7.462], [7.129, 4.167, 9.808], [1.189, 8.236, 8.864], [8.699, 3.012, 14.339], [9.89, 3.556, 10.44], [6.398, 6.914, 15.84], [7.139, 3.821, 8.23], [1.079, 6.383, 12.311], [9.204, 5.132, 5.268], [0.543, 6.091, 10.852], [6.347, 9.361, 5.606], [3.873, 10.435, 6.008], [1.558, 5.23, 9.79], [5.234, 6.488, 11.067], [7.524, 7.031, 5.525], [4.979, 4.99, 11.838], [2.01, 1.602, 10.315], [2.306, 0.413, 6.15], [3.99, 0.178, 9.698], [7.704, 5.474, 5.862], [7.001, 9.549, 8.706], [0.225, 5.644, 5.656], [2.143, 3.384, 5.92], [7.676, 8.526, 6.086], [5.615, 3.677, 7.701], [6.231, 4.824, 5.456], [2.024, 1.841, 5.417], [4.797, 6.476, 9.523], [8.811, 2.341, 10.659], [0.423, 7.21, 5.2], [0.58, 5.734, 7.249], [1.295, 9.807, 5.484], [1.266, 4.502, 5.091], [0.193, 8.676, 5.924], [4.104, 4.204, 13.009], [7.219, 7.336, 14.507], [7.773, 1.569, 9.6], [6.799, 6.644, 11.252], [4.821, 8.691, 12.914], [4.961, 10.136, 12.133], [5.338, 0.0, 10.591], [9.135, 6.968, 22.074], [4.686, 2.726, 16.754], [7.385, 9.721, 23.848], [5.638, 8.432, 23.468], [1.186, 8.638, 15.152], [2.14, 4.448, 21.884], [2.986, 10.447, 17.971], [3.889, 2.038, 23.907], [3.569, 6.97, 16.317], [6.718, 1.204, 13.923], [5.154, 3.439, 14.007], [9.142, 3.19, 23.472], [0.387, 0.604, 22.374], [5.643, 4.44, 21.888], [0.391, 2.038, 23.901], [8.816, 2.669, 18.816], [0.471, 0.367, 20.035], [7.479, 0.318, 20.199], [9.136, 8.433, 23.467], [9.124, 9.369, 19.727], [3.883, 9.722, 23.842], [7.387, 7.281, 23.895], [3.882, 0.382, 20.27], [2.127, 2.482, 18.313], [3.84, 5.644, 20.232], [9.125, 0.166, 18.068], [7.387, 5.849, 22.368], [7.356, 1.344, 18.312], [0.369, 8.294, 19.898], [9.317, 8.121, 17.86], [5.613, 9.362, 19.75], [3.858, 3.12, 19.997], [2.184, 9.514, 19.698], [3.884, 7.283, 23.894], [3.887, 4.478, 23.84], [2.12, 4.12, 19.748], [0.201, 1.736, 18.458], [0.383, 9.724, 23.839], [3.886, 5.852, 22.368], [5.098, 1.616, 15.151], [7.435, 8.269, 19.762], [7.391, 2.036, 23.909], [3.888, 0.604, 22.38], [0.389, 4.479, 23.836], [3.737, 6.892, 18.454], [5.641, 9.691, 21.89], [2.138, 6.971, 22.07], [5.642, 3.187, 23.475], [2.14, 1.719, 22.086], [0.386, 3.118, 19.998], [5.637, 6.965, 22.078], [0.369, 5.631, 20.218], [2.135, 9.694, 21.884], [9.14, 4.444, 21.885], [2.14, 3.19, 23.47], [5.64, 1.715, 22.093], [4.069, 1.685, 18.528], [7.327, 1.611, 16.282], [9.138, 1.719, 22.088], [7.389, 0.602, 22.381], [10.384, 2.864, 16.678], [7.452, 4.66, 16.463], [5.648, 0.253, 18.305], [2.136, 8.435, 23.464], [7.346, 5.317, 20.118], [5.487, 4.381, 19.815], [0.386, 5.854, 22.362], [7.392, 4.477, 23.843], [9.131, 9.694, 21.888], [9.218, 4.35, 19.81], [0.425, 6.78, 18.42], [0.388, 7.283, 23.89], [2.02, 8.135, 18.045], [0.982, 2.031, 14.982], [5.412, 8.046, 18.194], [7.451, 4.8, 11.85], [8.439, 8.324, 15.004], [3.499, 5.264, 14.072], [0.819, 0.395, 16.626], [5.09, 5.074, 15.87], [1.68, 6.431, 14.4], [5.264, 5.43, 18.074], [0.149, 6.37, 16.156], [9.288, 4.698, 15.69], [4.951, 10.21, 15.81], [6.094, 2.7, 19.031], [0.575, 3.297, 11.488], [2.077, 5.495, 18.272], [3.606, 8.725, 13.98], [9.286, 5.497, 18.18], [3.005, 1.347, 15.057], [3.768, 8.305, 20.017], [9.898, 9.355, 16.067], [3.19, 9.267, 16.037], [7.235, 6.779, 18.002], [0.717, 4.213, 14.587]]}, "structure_after_r2SCAN": {"cell_angstrom": [10.5, 10.5, 29.0], "elements": "O O Si O Si O O O O O Si Si O O O O O O O Si O O Si O O O O O Si O O O O Si O Si O Si O O Si O O O Si O O O Si O Si Si Si Si Si O O O O O O O O O Si Si Si Si O Si O Si O O O Hf O O O O O O O Hf Hf O O O O O Hf Hf O O O O O O Hf Hf O O Hf O Hf O O Hf Hf O Hf Hf O O Hf O Hf O O Hf O O O O O O Hf O Hf O O Hf O O O Hf O Hf Hf O O Hf Hf O O Pa O Dy O O O Dy Dy O O Pa O O O O O O O O Pa Pa Dy O", "tags": "111011001000011111000100110010101011101010011011010000000011000001111111212212121112222111212211112111111221122112221222212122221122111211222112111111111111111111111111", "positions_angstrom": [[3.085, 3.182, 12.185], [10.19, 3.795, 8.884], [2.417, 0.39, 9.293], [2.556, 7.418, 8.561], [1.789, 2.328, 11.671], [9.38, 0.945, 14.501], [2.048, 0.667, 7.734], [3.734, 3.728, 5.8], [1.586, 9.57, 9.688], [0.396, 8.59, 7.516], [4.088, 7.032, 8.21], [5.14, 9.681, 6.681], [4.251, 5.845, 7.123], [1.304, 1.434, 12.925], [4.299, 7.623, 11.599], [6.081, 8.256, 13.363], [0.211, 7.385, 9.858], [9.572, 5.146, 10.974], [7.866, 5.01, 7.411], [4.957, 4.532, 6.484], [5.914, 10.472, 7.883], [8.212, 0.041, 9.201], [1.022, 4.642, 8.374], [4.654, 8.32, 7.42], [6.314, 1.336, 10.358], [6.141, 9.2, 10.038], [7.579, 8.41, 7.712], [7.849, 2.363, 8.15], [8.016, 1.858, 14.328], [9.134, 9.117, 5.639], [7.975, 6.174, 13.738], [1.551, 3.405, 7.462], [7.148, 4.157, 9.809], [1.189, 8.236, 8.864], [8.55, 3.341, 13.869], [9.86, 3.571, 10.418], [6.493, 7.063, 15.629], [7.139, 3.821, 8.23], [1.078, 6.44, 12.242], [9.204, 5.132, 5.268], [0.507, 6.102, 10.81], [6.347, 9.361, 5.606], [3.873, 10.435, 6.008], [1.553, 5.235, 9.788], [5.297, 6.526, 10.962], [7.524, 7.031, 5.525], [4.92, 5.031, 11.625], [1.983, 1.609, 10.257], [2.306, 0.413, 6.15], [3.982, 0.204, 9.618], [7.704, 5.474, 5.862], [7.001, 9.549, 8.706], [0.225, 5.644, 5.656], [2.143, 3.384, 5.92], [7.676, 8.526, 6.086], [5.615, 3.677, 7.701], [6.231, 4.824, 5.456], [2.024, 1.841, 5.417], [4.954, 6.491, 9.412], [8.813, 2.334, 10.648], [0.423, 7.21, 5.2], [0.58, 5.734, 7.249], [1.295, 9.807, 5.484], [1.266, 4.502, 5.091], [0.193, 8.676, 5.924], [4.103, 4.274, 12.808], [7.204, 7.536, 14.26], [7.773, 1.569, 9.59], [6.835, 6.631, 11.286], [4.679, 8.726, 12.718], [4.835, 10.217, 12.05], [5.312, 0.045, 10.522], [8.983, 7.246, 21.647], [4.661, 2.915, 16.347], [7.234, 9.998, 23.42], [5.486, 8.709, 23.04], [1.122, 8.972, 14.879], [1.988, 4.726, 21.457], [2.894, 10.698, 17.611], [3.737, 2.316, 23.479], [3.467, 7.258, 15.967], [6.775, 1.347, 13.467], [5.265, 3.546, 13.704], [8.99, 3.467, 23.045], [0.235, 0.882, 21.946], [5.491, 4.717, 21.46], [0.239, 2.316, 23.474], [8.652, 2.904, 18.507], [0.311, 0.639, 19.641], [7.321, 0.606, 19.755], [8.984, 8.71, 23.039], [8.962, 9.646, 19.316], [3.731, 10.0, 23.414], [7.235, 7.558, 23.467], [3.767, 0.664, 19.852], [1.961, 2.774, 17.8], [3.681, 5.898, 19.812], [8.974, 0.428, 17.635], [7.235, 6.127, 21.94], [7.211, 1.63, 17.882], [0.212, 8.575, 19.483], [9.121, 8.383, 17.484], [5.439, 9.673, 19.328], [3.687, 3.388, 19.542], [2.035, 9.765, 19.29], [3.732, 7.56, 23.466], [3.735, 4.755, 23.412], [1.976, 4.413, 19.315], [0.03, 1.997, 18.089], [0.231, 10.001, 23.411], [3.734, 6.129, 21.94], [5.201, 1.685, 14.791], [7.269, 8.568, 19.42], [7.239, 2.314, 23.481], [3.736, 0.882, 21.952], [0.237, 4.756, 23.408], [3.613, 7.154, 18.04], [5.489, 9.968, 21.462], [1.986, 7.248, 21.642], [5.49, 3.464, 23.047], [1.988, 1.996, 21.658], [0.261, 3.402, 19.575], [5.485, 7.242, 21.65], [0.215, 5.912, 19.782], [1.983, 9.972, 21.456], [8.988, 4.721, 21.457], [1.988, 3.468, 23.043], [5.488, 1.993, 21.665], [3.92, 1.959, 18.091], [7.209, 1.831, 15.81], [8.986, 1.996, 21.661], [7.237, 0.879, 21.953], [10.093, 3.079, 16.32], [7.352, 4.662, 16.084], [5.512, 0.531, 17.834], [1.984, 8.712, 23.036], [7.211, 5.597, 19.69], [5.338, 4.627, 19.416], [0.234, 6.131, 21.935], [7.24, 4.754, 23.415], [8.979, 9.971, 21.46], [9.079, 4.619, 19.397], [0.288, 7.061, 17.982], [0.236, 7.56, 23.462], [1.874, 8.418, 17.642], [1.04, 2.29, 14.845], [5.269, 8.331, 17.811], [7.425, 4.724, 11.856], [8.353, 8.663, 14.602], [3.521, 5.307, 13.906], [0.72, 0.674, 16.353], [5.176, 5.129, 15.578], [1.804, 6.69, 14.249], [5.157, 5.692, 17.709], [0.05, 6.718, 15.803], [9.195, 4.957, 15.386], [5.015, 10.245, 15.273], [5.946, 2.946, 18.657], [0.565, 3.325, 11.448], [1.938, 5.769, 17.837], [3.398, 8.682, 13.701], [9.16, 5.715, 17.72], [3.051, 1.34, 14.902], [3.611, 8.571, 19.619], [9.811, 9.603, 15.708], [3.144, 9.578, 15.68], [7.117, 7.073, 17.757], [0.772, 4.35, 14.483]]}, "notes_on_the_results": {"known_limit": "Where our DFT code holds a lanthanide's 4f shell in the core, it uses pslibrary's PAW files with an added f projector. That projector was set by agreement with VASP, so a repeat in VASP isn't wholly independent. "}, "run_times": ["melt and quench of 2 cells with the learned potential PET-MAD, 64 runs (168 atoms): 2,068 to 5,717 s each on 4 vCPUs (AMD EPYC, Intel Xeon).", "r²SCAN relaxation in our DFT code, 128 runs (168 atoms): 324 to 1,745 s each on 16 vCPUs (AMD EPYC, Intel Xeon).", "HSE06 single point in our DFT code, 4 runs (168 atoms): 558 to 1,203 s each on 16 vCPUs (AMD EPYC, Intel Xeon)."]}